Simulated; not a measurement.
{"formula": "SrRh2Sn2", "space_group": "P4/nmm", "property": "orbital make-up of the electronic states", "method": {"name": "r²SCAN, with Löwdin's projections of the states", "program": "our DFT code", "known_error": "In our tests on 61 crystals, our DFT code and VASP agreed within 0.05 eV on a centre and 1 point on a share nine times in ten, but another choice of orbitals often changes a share by 10 to 60% of itself, and typically moves a centre by 0.1 eV, or by 0.3 for an early metal's d and 0.7 for a metal's p."}, "notes": ["Our DFT code projects the states on free atoms' orbitals, made orthogonal by Löwdin's method, and our own script averages over energy, so counts and shares are approximate.", "A shell's centre is the mean energy of the middle 80% of its filled states, over all its element's atoms, and its marks are the means around their 10% and 90% points. Its count includes its share of the bonds, so a formally empty shell has one too.", "Energies are from the Fermi level, and states are counted down to −12 eV, or −17 for Sn 5s and Sn 5p. A shell may have gaps between its marks, so its centre is a mean and needn't be a level. Weight in a distant band can pull a mark far out, and the centre too.", "Densities of states are of both spins, and are converged to about 5%, except beside narrow peaks and in dips. Those at the Fermi level are averaged over about 0.1 eV, so beside a steep edge they take in its tail.", "The rest of the states lies in shells that aren't named, such as most elements' outer s, or in no orbital, as between the atoms. Most metals' empty p shells aren't projected on, so their neighbours' counts and shares take in part of that weight.", "The empty d shell of Sr is projected on for the shares, and not for the counts.", "The d shell of Sr is wide enough to take in part of the neighbours' states, so its weight at the Fermi level can be too high.", "These states are calculated without spin–orbit coupling, which would split Sn 5p."], "values": {"filled_shells": {"Rh 4d": {"electrons_per_atom": 8.6, "centre_eV": -2.39, "lower_mark_eV": -3.9, "upper_mark_eV": -1.2}, "Sn 5s": {"electrons_per_atom": 1.4, "centre_eV": -7.83, "lower_mark_eV": -9.3, "upper_mark_eV": -3.5}, "Sn 5p": {"electrons_per_atom": 2.8, "centre_eV": -3.07, "lower_mark_eV": -5.3, "upper_mark_eV": -0.6}}, "states_at_the_fermi_level_per_eV_per_atom": 0.49, "mean_states_per_eV_per_atom_in_ranges_from_the_fermi_level": {"−1.5 to 0 eV": 0.53, "−0.3 to 0 eV": 0.48, "0 to 0.3 eV": 0.6, "0 to 1.5 eV": 0.51}, "shares_at_the_fermi_level_percent": {"Rh 4d": 38, "Sn 5p": 36, "Sr 4d": 17, "Sn 5s": 3, "the rest": 6}, "states_at_the_fermi_level_per_eV_per_atom_of_its_element": {"Sr 4d": 0.41, "Rh 4d": 0.46, "Sn 5s": 0.043, "Sn 5p": 0.44}}, "structure": {"origin_choice": 2, "cell": {"a": 4.538, "c": 10.761}, "sites": [["Sr", "2c", 0.25, 0.25, 0.2449], ["Rh", "2a", 0.75, 0.25, 0], ["Rh", "2c", 0.25, 0.25, 0.6299], ["Sn", "2b", 0.75, 0.25, 0.5], ["Sn", "2c", 0.25, 0.25, 0.8752]], "relaxed_in": "r²SCAN", "starting_structure": "a calculated one from the Open Quantum Materials Database"}, "ground_state": {"method": "r²SCAN", "program": "our DFT code", "energy_above_hull_meV_per_atom": 0, "magnetic_order": "none"}, "notes_on_the_results": {"notes": ["Within 1.5 eV of the Fermi level the density of states, per eV and atom and averaged over about 0.1 eV, is highest (1.22) at the lower end of that range. Within 1.5 eV of the Fermi level it is lowest (0.36) at the upper end of that range."]}, "run_times": {"this_property": ["Our DFT code, r²SCAN single point with density of states, 2 runs (10 atoms, 256 k-points, 1,350-point k-mesh for the density of states): 19 to 22 s each on 16 vCPUs (AMD EPYC).", "Of these, the runs added for the analysis of the shells (methods run: r²SCAN) used 5.1 vCPU-minutes.", "Of these, the runs added for the analysis of the Fermi level (methods run: r²SCAN) used 5.9 vCPU-minutes.", "A calculation may also rest on runs that weren't added for it."]}}